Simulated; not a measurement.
{"formula": "Co5Ga4Ge", "space_group": "P4/mmm", "property": "relaxed structure and formation energy", "method": {"name": "r²SCAN", "program": "dft", "known_error": "On magnetic metals in our tests, it missed measured formation enthalpies by 0.08 eV per atom and volumes by 2% on average. Its competing phases and elements may have used one too. Put on one zero, their energies agreed within 0.13 meV per atom in nine of ten, but about one magnetic run in fifty ended in another state."}, "notes": ["A learned potential took the relaxation's first steps, and DFT finished it. No distortion of lower symmetry was looked for, except any that an order of spins or orbitals brings, so the crystal may be unstable against one.", "The hull is built from a list of measured and predicted phases of these elements, in the same method. Most of those were relaxed by a learned potential and then loosely by DFT, which in a few left the potential's cell as it was.", "In our tests the cohesive energies of 22 transition metals missed by 0.4 eV per atom on average, and a compound carries its elements' errors in proportion.", "The states at the Fermi level are averaged over about 0.1 eV.", "A label such as Co1 counts that element's sites, in the structure's order.", "The formation energy is relative to ferromagnetic fcc Co (lower in r²SCAN than its usual form), α-Ga and diamond Ge.", "Our list of phases has no other structure of this formula, so none was compared.", "r²SCAN puts the magnetic metals Cr, Fe and Co too low in energy beside many of their compounds, so one that has been made can seem unstable, most of all where that element is among its competing phases. In our tests, the formation energies of CoSb, Co₂P, Zr₂Co, HfCo₂, FeGe, FeSi and Cr₃Si lay about 0.1 to 0.2 eV per atom above measured ones, but those of Pt's alloys with Cr or Fe (CrPt₃, FePt, FePt₃ and Fe₃Pt) lay about as far below.", "r²SCAN can give a metal moments that are too large, or that the real one lacks, and can choose the wrong order."], "caution": "Some of these results are doubtful; see the notes after them.", "values": {"formation_energy_eV_per_atom": -0.13, "energy_above_hull_meV_per_atom": 42, "cohesive_energy_eV_per_atom": 4.02, "band_gap_eV": 0.0, "states_at_fermi_level_per_eV_per_atom": 0.34, "unenhanced_sommerfeld_coefficient_mJ_per_K2_per_mol_of_atoms": 0.8, "density_g_per_cm3": 9.15, "volume_Å3_per_atom": 11.72, "magnetic_order": "ferrimagnetic", "kind_of_order_is_decided_in_this_method": false, "net_moment_μB_per_formula_unit": 1.14, "dimensions_of_bonding": 3, "is_polar": false, "nearest_neighbours_Å": {"Co–Ga": 2.47, "Co–Ge": 2.47}, "neighbours": {"Co1": "8 Ga at 2.47 Å and 6 Co (2 at 2.81 and 4 at 2.88 Å)", "Co2": "8 Ga at 2.47 Å and 6 Co (1 at 2.81 and 5 at 2.88 Å)", "Co3": "4 Ge at 2.47 Å, 4 Ga at 2.51 Å and 6 Co (1 at 2.79 and 5 at 2.88 Å)", "Ga1": "8 Co at 2.47 Å and 6 Ga (2 at 2.81 and 4 at 2.88 Å)", "Ga2": "8 Co (4 at 2.47 and 4 at 2.51 Å), 5 Ga (1 at 2.81 and 4 at 2.88 Å) and 1 Ge at 2.87 Å", "Ge": "8 Co at 2.47 Å, 2 Ga at 2.87 Å and 4 Ge at 2.88 Å"}, "lowest_mixture_of_other_formulas": [{"formula": "CoGa", "space_group": "Pm-3m", "share_of_atoms": 0.8, "formation_energy_eV_per_atom": -0.189, "structure_is_from": "the Materials Project"}, {"formula": "CoGe", "space_group": "Pnma", "share_of_atoms": 0.2, "formation_energy_eV_per_atom": -0.104, "structure_is_by_analogy": true}], "energy_above_that_mixture_meV_per_atom": 42}, "structure": {"cell": {"a": 2.876, "c": 14.172}, "sites": [["Co", "1a", 0, 0, 0], ["Co", "2g", 0, 0, 0.1983], ["Co", "2g", 0, 0, 0.4014], ["Ga", "2h", 0.5, 0.5, 0.0991], ["Ga", "2h", 0.5, 0.5, 0.2974], ["Ge", "1d", 0.5, 0.5, 0.5]], "relaxed_in": "r²SCAN", "before_relaxation": {"source": "a calculated one from the Alexandria database", "space_group": "P4/mmm", "cell": {"a": 2.886, "c": 14.499}, "sites": [["Co", "1a", 0, 0, 0], ["Co", "2g", 0, 0, 0.1987], ["Co", "2g", 0, 0, 0.4023], ["Ga", "2h", 0.5, 0.5, 0.0997], ["Ga", "2h", 0.5, 0.5, 0.2982], ["Ge", "1d", 0.5, 0.5, 0.5]]}}, "notes_on_the_results": {"notes": ["The relaxed crystal is itself among the listed phases, one from Alexandria.", "The magnetic order is undecided, since the lowest states are too close to rank with confidence."]}, "run_times": {"relaxation_and_ground_state": ["The learned potential PET-OMat, first guess at the structure, which DFT may not use (10 atoms): 8 s on 4 vCPUs (Intel Xeon).", "r²SCAN single point, 14 runs (10 atoms): from 8 s (392 k-points, light settings) to 43 s (784 k-points, spin-polarised) on 4 vCPUs (AMD EPYC), summing to 5.7 min.", "r²SCAN single point, 17 runs (spin-polarised): from 10 s (20 atoms, 196 k-points, light settings) to 28 s (20 atoms, 392 k-points) on 16 vCPUs (AMD EPYC), summing to 4.0 min.", "r²SCAN relaxation, 6 runs (spin-polarised): from 9 s (10 atoms, 324 k-points, 6 steps) to 43 s (20 atoms, 392 k-points, 4 steps) on 16 vCPUs, summing to 2.3 min.", "r²SCAN single point, 7 runs (spin-polarised, light settings): from 36 s (20 atoms, 200 k-points) to 5.5 min (20 atoms, 196 k-points) on 16 vCPUs, summing to 18 min.", "r²SCAN single point with band energies (10 atoms, 784 k-points, bands at 198 k-points, spin-polarised): 20 s on 16 vCPUs (AMD EPYC).", "Together these used 6.8 vCPU-hours."]}}